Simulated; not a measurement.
{"formula": "FeWN2", "space_group": "P6_3/mmc", "property": "Bader charges", "method": {"name": "r²SCAN, with Bader's analysis of the density", "program": "our DFT code", "known_error": "In our tests on over 100 crystals, our DFT code's and VASP's mean charges of an element differed by 0.01 e in the median, and by about 0.3 e at most, in perchlorates, where our DFT code's match a calculation with all the electrons."}, "notes": ["A Bader charge is not an oxidation state: in a salt it's usually smaller, and in an alloy it also counts how the atoms share the space.", "Our own script averages the atoms' charges, and gives any maximum of the density on a bond between two like atoms of a non-metal or metalloid to those atoms.", "Electrons between the atoms, as in an electride, count as an atom's unless the density has a maximum there.", "The values leave out spin–orbit coupling.", "The remaining notes are on the crystal's structure and ground state.", "r²SCAN can give a metal moments that are too large, or that the real one lacks, and can choose the wrong order."], "structure": {"cell": {"a": 2.87, "c": 11.011}, "sites": [["Fe", "2a", 0, 0, 0], ["W", "2b", 0, 0, 0.25], ["N", "4f", "1/3", "2/3", 0.1316]], "relaxed_in": "r²SCAN", "starting_structure": "a calculated one from the Materials Project"}, "values": {"mean_charges_e": {"Fe": 1.23, "W": 1.83, "N": -1.53}, "mean_basin_volumes_Å3": {"Fe": 8.9, "W": 10.5, "N": 9.9}}, "ground_state": {"method": "r²SCAN", "program": "our DFT code", "energy_above_hull_meV_per_atom": 0, "magnetic_order": "antiferromagnetic"}, "run_times": {"this_property": ["Our DFT code, r²SCAN single point with Bader charges (8 atoms, 1,445 k-points, spin-polarised): 15 s on 16 vCPUs (AMD EPYC)."]}}